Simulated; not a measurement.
{"formula": "PtO", "space_group": "P4_2/mmc", "property": "electron–phonon coupling and superconductivity", "method": {"name": "An attempt at harmonic phonons and their coupling to the electrons by linear response in PBEsol, with spin–orbit coupling, and then at the isotropic Eliashberg equations, with an assumed μ* of 0.13, the conventional value (arXiv:cond-mat/9604124), which we take at the phonons' root mean square energy", "program": "dft"}, "notes": ["The second relaxation has no spin–orbit coupling.", "It's in PBEsol since we don't run r²SCAN's linear response with spin–orbit coupling."], "caution": "Some of these results are doubtful; see the notes after them.", "values": {"electron_phonon_coupling_lambda": null, "superconducting_temperature_K": null}, "structure": {"cell": {"a": 3.125, "c": 5.276}, "sites": [["Pt", "2c", 0, 0.5, 0], ["O", "2e", 0, 0, 0.25]], "relaxed_in": "r²SCAN", "starting_structure": "a calculated one from the Materials Project"}, "ground_state": {"method": "r²SCAN", "program": "dft", "energy_above_hull_meV_per_atom": 106, "magnetic_order": "none"}, "notes_on_the_results": {"notes": ["No value is given. It is a semimetal or a poor metal, with a plasma energy of 1.0 eV in PBEsol, whose few carriers depend too much on the functional and the mesh.", "The run's numbers follow all the same. They may be far off.", "The DFT code relaxed the crystal again in PBEsol, where its volume is 1.6% smaller. Linear response gave its harmonic phonons and their coupling to the electrons, with spin–orbit coupling, on a mesh that stands for a supercell 12 Å wide. The electrons' smearing of 0.4 eV, with which the phonons were calculated, can hide a weak charge-density wave. For the sums over the Fermi surface, the phonons and their coupling were interpolated onto a much denser mesh.", "Coupling: λ = 0.04, with 0.13 states per eV per atom at PBEsol's Fermi level. The phonons that couple have a logarithmic mean of 12.5 meV and a root mean square of 30.3 meV, so λ⟨ω²⟩ = 39 meV². That product goes inversely as the mass of the atoms that move, so it weighs light atoms most, and compares the strength of scattering only between crystals of like masses. The highest phonon is 82.8 meV.", "Phonons under 12.1 meV give half of λ. By wavevector, the 8% of the zone that couples most strongly gives half. The three lowest of the 12 branches give 65%. By the atoms that move, Pt gives 0.03 and O gives 0.01.", "Transition: the isotropic Eliashberg equations give none down to 0.1 K with an assumed repulsion of μ* = 0.13, or even 0.10.", "The coupling makes the electrons 1 + λ = 1.04 times as heavy, and with that their heat capacity over the temperature is γ = 0.66 mJ/(mol K²) per formula unit. The bands alone give a plasma energy of E = 1.0 eV and a Fermi speed of v = 0.18 × 10⁶ m/s, in the mean over directions. With no isotropic transition, no gap, penetration depth or coherence length is given.", "With an eighth of the points on the mesh for the Fermi surface, λ comes out 3% higher. The density of states on the mesh for the Fermi surface is 12% below the converged one, so λ is probably about as much too low. The figure that is given for the states at the Fermi level is the converged one, and not the mesh's. The phonons' own mesh wasn't refined.", "The remaining notes are on the crystal's structure and ground state.", "The ground state's bands, in r²SCAN, touch or overlap only slightly, and that functional can close a real gap.", "Spin–orbit coupling takes the ground state's density of states at the Fermi level from 0.12 to 0.10 per eV per atom."], "on_the_method": {"known_error": "In our tests on 11 heavy superconductors it gave 0.4 to 3.4 times the measured transition temperatures, and typically 0.8 times. Those runs had passed the checks that this one failed."}}, "run_times": {"this_property": ["PBEsol single point (4 atoms, 150 k-points): 4 s on 4 vCPUs (AMD EPYC).", "PBEsol relaxation, 2 runs (4 atoms, 5 steps): 6 s (720 k-points) and 14 s (4,050 k-points) on 4 vCPUs (AMD EPYC).", "PBEsol+SOC DFPT electron–phonon coupling with its ground state, Boltzmann resistivity and Eliashberg equations (4 atoms, 864 k-points, 32-point q-mesh, 10,976-point fine k- and q-mesh): 10 min on 60 vCPUs (Intel Xeon).", "Together these used 10 vCPU-hours."]}}